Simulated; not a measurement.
{"formula": "GdZn2", "space_group": "Imma", "property": "optical response and colour of a metal", "method": {"name": "r²SCAN", "program": "dft", "known_error": "In our tests on 21 metals, its reflectance near 633 nm missed the measured one by 4 percentage points in the median, but by 19 to 28 in copper, TiN and AuAl₂, and in an earlier test by 38 in VN."}, "notes": ["The spectrum is that of independent particles, without local fields or spin–orbit coupling. The free electrons' damping isn't calculated, but taken as 0.1 eV. The transitions between bands are smeared by 0.1 eV, and their lifetimes, which would smooth peaks and dips, are left out.", "A reflectance is a flat surface's at normal incidence, and the colour is that of its mirror reflection in daylight. They and ε are means over polarisations. The film is free-standing and has that mean ε, and the sunlight is AM1.5G. The sphere is far smaller than the wavelength, and a value for a range is a mean over photon energy.", "These are the figures of the magnetic order that is given, and can change much with that order. The plasma energy and colour can be far off if the moments are false. r²SCAN misplaces the f levels of Gd, so the transitions from or to them are unreliable.", "The lowest plasmon is taken as the first energy at which ε₁ rises through zero with an ε₂ under 2, or under 5 if that zero is sharp. The strongest peak of energy loss can lie far higher. Over 8 eV ε₁ often grazes zero, so the plasmon can be many eV wide, and another zero could have counted. Its energy hasn't been tested against measurement.", "The remaining notes are on the crystal's structure and ground state.", "r²SCAN can choose the wrong magnetic order in a metal."], "structure": {"cell": {"a": 4.45, "b": 7.131, "c": 7.607}, "sites": [["Gd", "4e", 0, 0.25, 0.0319], ["Zn", "8h", 0, 0.044, 0.6657]], "relaxed_in": "r²SCAN", "starting_structure": "a calculated one from the Materials Project"}, "values": {"unscreened_plasma_energy_of_free_electrons_eV": 3.86, "least_unscreened_plasma_energy_over_polarisations_eV": 3.56, "polarisation_of_plasmon_and_onset": "along c", "lowest_plasmon_eV": 13.09, "interband_onset_eV": null, "reflectance_percent": {"450 nm": 44, "550 nm": 55, "633 nm": 59, "650 nm": 59}, "permittivity_at_633_nm": {"ε1": -6.2, "ε2": 16}, "interband_ε2": {"0.5 eV": 78, "0.75 eV": 51, "1 eV": 32, "1.25 eV": 26, "1.5 eV": 21, "2 eV": 15, "3 eV": 8.9, "5 eV": 8.5}, "plasmonic_quality_−ε1/ε2_at_633_nm": 0.4, "colour_CIELAB": {"L*": 79, "a*": 0, "b*": 11, "C*": 11}, "sunlight_absorbed_by_an_opaque_piece_percent": 40, "daylight_through_a_10_nm_film_percent": 33, "width_of_hyperbolic_range_eV": 0.0, "absorption_of_a_small_sphere_in_water_um2_per_um3": {"400 to 700 nm": 23, "700 to 1350 nm": 5.9}, "mean_interband_ε2_from_800_to_2500_nm": 38}, "ground_state": {"method": "r²SCAN", "program": "dft", "energy_above_hull_meV_per_atom": 0, "magnetic_order": "ferromagnetic"}, "notes_on_the_results": {"notes": ["The free electrons' plasma energy is 3.86 eV (3.9 along a, 3.6 along b and 4.1 along c). The plasmon is given for light polarised along c, where the crystal conducts best. That polarisation's ε₁ first rises through zero at 3.54 eV, but with an ε₂ of 7.8 that is too damped to count as a plasmon. The lowest zero that is sharp, or has little loss, is the plasmon at 13.09 eV.", "For light polarised along c, the ε₂ of the transitions between bands is already over 1 at 0.3 eV, the lowest energy that is looked at, so no onset is given. A clear window, in which it stays under 1 just above the plasmon, is looked for only where the plasmon lies under 5 eV.", "At 633 nm, depending on the polarisation, it reflects 57% along a, 61% along b and 59% along c, a contrast of 4 points.", "The absorption of a small sphere of it in water has no strong, clear peak between 0.5 and 5 eV, but rises to 63 μm² per μm³ by 5 eV. The sphere's plasmon needs ε₁ near −3.5 and a small ε₂.", "From 2.55 eV to 3.54 eV, ε₁ is negative for one polarisation and positive for another, and that is the widest of several such stretches. But to count as hyperbolic it has to be larger in size than ε₂ in both, and no such range is 0.05 eV wide. Within that stretch it comes nearest at 2.76 eV, where ε is 1.4 + 8.7i along a, −2.5 + 9.6i along b and −2.1 + 9.7i along c."]}, "run_times": {"this_property": ["r²SCAN single point with independent-particle optics (6 atoms, 768 k-points, 60 empty bands, spin-polarised): 51 min on 4 vCPUs (AMD EPYC)."]}}